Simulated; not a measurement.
{"formula": "YAgAs2", "space_group": "I4/mmm", "property": "orbital make-up of the electronic states", "method": {"name": "r²SCAN, with Löwdin's projections of the states", "program": "our DFT code", "known_error": "In our tests on 61 crystals, our DFT code and VASP agreed within 0.05 eV on a centre and 1 point on a share nine times in ten, but another choice of orbitals often changes a share by 10 to 60% of itself, and typically moves a centre by 0.1 eV, or by 0.3 for an early metal's d and 0.7 for a metal's p."}, "notes": ["Our DFT code projects the states on free atoms' orbitals, made orthogonal by Löwdin's method, and our own script averages over energy, so counts and shares are approximate.", "A shell's centre is the mean energy of the middle 80% of its filled states, over all its element's atoms, and its marks are the means around their 10% and 90% points. Its count includes its share of the bonds, so a formally empty shell has one too.", "Energies are from the Fermi level, and states are counted down to −12 eV, or −17 for Y 4d, As 4s and As 4p. A shell may have gaps between its marks, so its centre is a mean and needn't be a level. Weight in a distant band can pull a mark far out, and the centre too.", "Densities of states are of both spins, and are converged to about 5%, except beside narrow peaks and in dips. Those at the Fermi level are averaged over about 0.1 eV, so beside a steep edge they take in its tail.", "The rest of the states lies in shells that aren't named, such as most elements' outer s, or in no orbital, as between the atoms. Most metals' empty p shells aren't projected on, so their neighbours' counts and shares take in part of that weight.", "The d shell of Y is wide enough to take in part of the neighbours' states, so its weight in the filled states and at the Fermi level can be too high."], "caution": "The crystal's structure or ground state is in some doubt; see the notes after the results.", "structure": {"cell": {"a": 3.948, "c": 21.104}, "sites": [["Y", "4e", 0, 0, 0.1121], ["Ag", "4d", 0, 0.5, 0.25], ["As", "4c", 0, 0.5, 0], ["As", "4e", 0, 0, 0.3422]], "relaxed_in": "r²SCAN", "starting_structure": "a calculated one from the Alexandria database"}, "values": {"filled_shells": {"Y 4d": {"electrons_per_atom": 2.0, "centre_eV": null, "lower_mark_eV": null, "upper_mark_eV": -0.7}, "Ag 4d": {"electrons_per_atom": 9.8, "centre_eV": -4.67, "lower_mark_eV": -5.8, "upper_mark_eV": -3.0}, "As 4s": {"electrons_per_atom": 1.6, "centre_eV": -10.68, "lower_mark_eV": -12.4, "upper_mark_eV": -6.1}, "As 4p": {"electrons_per_atom": 3.7, "centre_eV": -2.72, "lower_mark_eV": -5.7, "upper_mark_eV": -0.7}}, "states_at_the_fermi_level_per_eV_per_atom": 0.2, "mean_states_per_eV_per_atom_in_ranges_from_the_fermi_level": {"−1.5 to 0 eV": 0.56, "−0.3 to 0 eV": 0.21, "0 to 0.3 eV": 0.17, "0 to 1.5 eV": 0.13}, "shares_at_the_fermi_level_percent": {"As 4p": 72, "Y 4d": 15, "Ag 4d": 6, "As 4s": 5, "the rest": 3}, "states_at_the_fermi_level_per_eV_per_atom_of_its_element": {"Y 4d": 0.11, "Ag 4d": 0.043, "As 4s": 0.02, "As 4p": 0.28}}, "ground_state": {"method": "r²SCAN", "program": "our DFT code", "energy_above_hull_meV_per_atom": 65, "magnetic_order": "none"}, "notes_on_the_results": {"notes": ["Part of Y 4d lies far down, among the s bands, which pull its lower mark down to −9.7 eV, and can pull its centre too, which comes out at −2.94 eV, so neither is given as a value.", "Within 1.5 eV of the Fermi level the density of states, per eV and atom and averaged over about 0.1 eV, is highest (0.88) at −1.10 eV. It stays above half of that from −2.33 to −0.43 eV, which reaches beyond those 1.5 eV. Within 1.5 eV of the Fermi level it is lowest (0.085) at +0.60 eV.", "The remaining notes are on the crystal's structure and ground state.", "Another structure of this formula, one built by analogy with a form of SmAgAs₂, in space group Pnma, lies 21 meV per atom below the crystal."]}, "run_times": {"this_property": ["Our DFT code, r²SCAN single point with density of states (8 atoms, 9×9×9 k-mesh, 17×17×17 k-mesh for the density of states): 31 s on 16 vCPUs (Intel Xeon)."]}}